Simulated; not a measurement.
{"formula": "CuInCr4S8", "space_group": "F-43m", "property": "electric field gradients and quadrupole couplings", "method": {"name": "r²SCAN", "program": "dft", "known_error": "In our tests on 74 crystals, none a known magnet or with a U, 83 quadrupole couplings lay typically 10% from the measured ones, but small ones can be far off, and in four salts with nearly degenerate d orbitals Fe's Mössbauer splittings were mostly 1.6 to 3 times too large."}, "notes": ["The gradients are for atoms at rest. Vzz is the tensor's principal value of largest size. A coupling is the size of eQVzz/h, for the isotope's tabulated quadrupole moment Q (Stone, IAEA, INDC(NDS)-0833, 2021). A site's number counts its element's sites in the structure's order.", "Spin–orbit coupling is left out, which can move the gradients at and beside In. In our tests it moved some heavy elements' by next to nothing, and Bi's in Bi₂Se₃ by over half.", "The gradients are those of the magnetic state, whose order, uneven filling of the orbitals or slight distortion can give a site a gradient or an asymmetry that the structure's symmetry forbids. Where it makes a site's atoms differ, the largest is given. An NQR line leaves out the hyperfine field of that order, which would split it.", "The remaining notes are on the crystal's structure and ground state.", "r²SCAN can choose the wrong magnetic order, or give one to a crystal that really has none."], "caution": "The crystal's structure or ground state is in some doubt; see the notes after the results.", "structure": {"cell": {"a": 10.073}, "sites": [["Cu", "4a", 0, 0, 0], ["In", "4c", 0.25, 0.25, 0.25], ["Cr", "16e", 0.6304, 0.6304, 0.6304], ["S", "16e", 0.3897, 0.3897, 0.3897], ["S", "16e", 0.8676, 0.8676, 0.8676]], "relaxed_in": "r²SCAN", "starting_structure": "a calculated one from the Materials Cloud three-dimensional crystals database, as copied in the data set Massive Atomic Diversity"}, "values": {"sites": {"Cu": {"Vzz_1e21_V_per_m2": 0.37, "asymmetry": 0.0, "isotope": "63Cu", "quadrupole_coupling_size_MHz": 1.97, "highest_NQR_line_MHz": 0.983}, "In": {"Vzz_1e21_V_per_m2": 0.44, "asymmetry": 0.0, "isotope": "115In", "quadrupole_coupling_size_MHz": 8.22, "highest_NQR_line_MHz": 1.37}, "Cr": {"Vzz_1e21_V_per_m2": 0.49, "asymmetry": 0.53, "isotope": "53Cr", "quadrupole_coupling_size_MHz": 1.77, "highest_NQR_line_MHz": 0.927}, "S1": {"Vzz_1e21_V_per_m2": 6.22, "asymmetry": 0.02, "Vzz_axis": "along ⟨111⟩ (towards a neighbouring In)", "isotope": "33S", "quadrupole_coupling_size_MHz": 10.4, "highest_NQR_line_MHz": 5.22}, "S2": {"Vzz_1e21_V_per_m2": 1.28, "asymmetry": 0.07, "Vzz_axis": "towards a neighbouring Cu", "isotope": "33S", "quadrupole_coupling_size_MHz": 2.14, "highest_NQR_line_MHz": 1.07}}}, "ground_state": {"method": "r²SCAN", "program": "dft", "energy_above_hull_meV_per_atom": 0, "magnetic_order": "antiferromagnetic"}, "notes_on_the_results": {"notes": ["By Löwdin's projections, S1's p orbital along the axis of Vzz holds 1.46 electrons, and the two across it 1.62 each on average; S2's p orbital along the axis of Vzz holds 1.60 electrons, and the two across it 1.58 each on average. These counts move charge from anions to cations, so they compare only between sites with like neighbours, and to about 0.03 electron. So small an imbalance says little about the gradient.", "The remaining notes are on the crystal's structure and ground state.", "In its magnetic order, a distortion strains the crystal by up to 0.3% and shifts atoms by up to 0.01 Å, which is averaged out in the structure that is given.", "Without a U, the gap in r²SCAN of a compound with moments on an open d shell can be several times too narrow."]}, "run_times": {"this_property": ["r²SCAN single point with electric field gradients (28 atoms, 108 k-points, spin-polarised): 68 s on 16 vCPUs (AMD EPYC).", "r²SCAN single point (28 atoms, 108 k-points, spin-polarised): 85 s on 16 vCPUs (AMD EPYC).", "Together these used 41 vCPU-minutes."]}}